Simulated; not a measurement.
{"property": "hyperfine couplings of a paramagnetic defect, as ESR and ENDOR would see them", "host": "wurtzite GaN", "formula": "GaN", "defect": "P on a site of N next to a vacancy of N", "symbol": "P_N–v_N", "charge": 0, "spin_S": "1/2", "method": "Every coupling is calculated by DFT, and not measured, in the plane-wave PAW program VASP 6.6.1 (a patched build), with the tensors as in Szász, Hornos, Marsman and Gali (Phys. Rev. B 88, 075202). Each is under its method's name: the screened hybrid HSE06; DD-PBE0, an unscreened hybrid with a share of 1/ε∞ = 0.184 of exact exchange (with ε∞ from r²SCAN in our DFT code); the meta-GGA r²SCAN; or the GGA PBEsol. With less exact exchange a trapped carrier tends to spread further. The cell has 156 sites, on r²SCAN's lattice from our DFT code, with one mean-value k-point, a cutoff of 405 eV and the PAW files Ga_d_GW, N and P_GW. The starting structure and the spin came from an earlier search over sites, shapes and spins, in r²SCAN and HSE06 in our DFT code. HSE06 relaxed it at that spin, aiming at forces under 0.05 eV/Å. Each method was then made self-consistent at that one structure and spin, from HSE06's orbitals. To show the one k-point's error, which is probably smaller in the hybrids, PBEsol was also run on a 2×2×2 Monkhorst–Pack mesh. The contact term includes VASP's perturbative term for the core's polarisation at N, which VASP finds with a GGA's potential in every method. It leaves out the frozen core's polarisation at Ga and P. The calculation is scalar-relativistic, with no spin–orbit coupling, and so has no g shift and no orbital term. It has no vibrations either. Nuclear spins, moments and abundances are from EasySpin's table, after Stone (IAEA INDC(NDS)-0658 and 0650).", "lab_check": "For nuclei other than transition-metal guests' own, the method passed its check against 73 measured couplings of 45 centres: HSE06's median error in a coupling's size was 7%, with 65 within 30%. DD-PBE0's was 7%, r²SCAN's 10% and PBEsol's 19%. HSE06's median error in 16 measured quadrupole couplings' sizes was 8%, and 58 of 71 centres had the point group of their source's model. Signs weren't checked, and many of the measured values were read from abstracts or from others' tables. Another 8 measured centres have no finished calculation.", "known_error": "In tests in HSE06 on a few centres, the largest coupling of the atom with the most spin changed by up to 7% in a cell twice as large (5 centres, in SiC, AlN, Si₃N₄ and HfO₂), by up to 3% with a higher cutoff and finer grids (9 centres), and by under 1% when relaxed further (10). In the first two of those tests, weaker couplings changed by up to 11% and 6%. All of those were at the Γ point. For five more centres in smaller cells of InGaZnO₄, In₂O₃ and ZnO, three of them at a mean-value point, the higher cutoff and finer grids changed none by over 4%. In narrower gaps the spin reaches further, and the errors are larger: for Se⁺ in Si, in PBEsol, 512 sites on a mesh changed the nearest Si's coupling by about 20%, and a weaker one by over a factor of two. Each PAW file was tested on a few small radicals or free ions, against all-electron X2C in PySCF in the same functional, with the coupling's operator by our own code. Each isotope below has VASP's error in a for the worst test with s-like spin, and for the worst with pure p or d spin, whose a comes from polarisation alone, where there was such a test. Those errors are percentages of the all-electron HSE06 value, and a positive one lies on the side away from zero. With p or d spin, much of r²SCAN's and PBEsol's difference from HSE06 in a is this error in the core's treatment, so b and the atoms' spins compare the functionals more fairly. The field gradients weren't tested in that way. Quadrupole couplings of B, Zn, Ga, Ge and In may be somewhat off. Searching 61 defects again, with three times the random moves, found a lower state at 7 of their 183 stable charges (4%).", "definitions": "Couplings are for H = S·A·I, with the state's whole spin S, and include the sign of the isotope's magnetic moment. The isotropic part a is the contact term. The axial part b is half of the dipolar principal value of largest size, so an axial tensor has a + 2b along its axis and a − b across it. At g = 2, 28.0 MHz splits a line by 1 mT. Vzz is the electric field gradient's principal value of largest size, and η is |Vxx − Vyy|/|Vzz|. In the methods other than HSE06, b and Vzz are from the principal values whose axes lie nearest to HSE06's. An atom's spin is the net spin, in electrons, of all the space that is nearer to it than to any other atom, so a vacancy's is shared among its neighbours. The parts by angular momentum are those within its PAW sphere, which misses much of a diffuse orbital and can take in some of a neighbour's. Places are in Å from the defect's middle. They and the axes are in the Cartesian frame of the primitive cell below. A small v is a vacancy.", "structure_in_HSE06": {"in_words": "One P lies on a 4-fold site of N, with 4 Ga at 2.21 to 2.26 Å. A 4-fold site of N is empty, 3.00 Å from the P. Of the host's other atoms, these have drawn together: Ga–Ga from 3.18 to 2.65 Å.", "atoms_as_element_x_y_z_spin": ["P 0.00 0.88 1.21 0.00", "Ga 0.00 0.86 -1.05 0.14", "Ga -1.48 -1.86 -0.52 0.17", "Ga 1.48 -1.87 -0.52 0.17", "Ga 0.00 -0.77 -3.14 0.11", "Ga 0.00 -1.13 2.13 0.00", "Ga 1.76 1.96 2.06 0.00", "Ga -1.76 1.96 2.07 0.00"]}, "spin_on_all_atoms_by_element": {"HSE06": {"Ga": 0.64, "N": 0.36, "P": -0.01}, "DD-PBE0": {"Ga": 0.64, "N": 0.37, "P": 0.0}, "r²SCAN": {"Ga": 0.62, "N": 0.38, "P": -0.01}, "PBEsol": {"Ga": 0.61, "N": 0.39, "P": 0.0}, "PBEsol on the mesh": {"Ga": 0.61, "N": 0.39, "P": 0.0}}, "isotopes": {"³¹P": {"I": "1/2", "γ/2π_MHz/T": 17.251, "natural_abundance_percent": 100.0, "tests_on_radicals": {"with s-like spin": {"all_electron_a_in_HSE06_MHz": 1159, "VASP's_error_percent": {"HSE06": 2, "r²SCAN": -4, "PBEsol": 3}}, "with pure p spin": {"all_electron_a_in_HSE06_MHz": 131, "VASP's_error_percent": {"HSE06": 14, "r²SCAN": -21, "PBEsol": 31}}, "VASP's_error_in_b_in_HSE06_percent": -1}}, "⁶⁹Ga": {"I": "3/2", "γ/2π_MHz/T": 10.248, "Q_barn": 0.171, "natural_abundance_percent": 60.108, "tests_on_radicals": {"with s-like spin": {"all_electron_a_in_HSE06_MHz": 1783, "VASP's_error_percent": {"HSE06": -1, "r²SCAN": -3, "PBEsol": 0}}, "with pure p spin": {"all_electron_a_in_HSE06_MHz": -310, "VASP's_error_percent": {"HSE06": 22, "r²SCAN": 31, "PBEsol": 5}}, "VASP's_error_in_b_in_HSE06_percent": -2}}, "¹⁴N": {"I": "1", "γ/2π_MHz/T": 3.078, "Q_barn": 0.02044, "natural_abundance_percent": 99.632, "tests_on_radicals": {"with s-like spin": {"all_electron_a_in_HSE06_MHz": 127, "VASP's_error_percent": {"HSE06": 2, "r²SCAN": 13, "PBEsol": 5}}, "with pure p spin": {"all_electron_a_in_HSE06_MHz": 26.2, "VASP's_error_percent": {"HSE06": 6, "r²SCAN": 67, "PBEsol": 22}}, "VASP's_error_in_b_in_HSE06_percent": 3}}}, "about_the_shells": "No symmetry was imposed on the runs. The approximate point group has those of the crystal's operations that keep the nearby atoms within 0.07 Å (0.2 Å in a flexible network, if its bonds match), and the main spins and their couplings within 15%, in HSE06 or on a mesh if one was run. Spins and tensors are averaged over it, since the supercell and its k-point often have less symmetry than the defect. Where they split like nuclei by more than that, the group found is too low. A shell is the nuclei of one element that lie about as far from the defect's middle and whose principal values match within about 5% of the largest, by symmetry or by chance. Its values are their mean, and its place, neighbours and axis are those of one of them. Only the defect's own atoms, those with the most spin and the most strongly coupled are given, and none that lies nearly as close to the defect's image in the next cell. The values are for one frozen structure, whose spin can be gathered on fewer atoms than ESR finds. A real centre that hops or tunnels between like distortions shows their average, and one on another of the host's sites may differ.", "approximate_point_group": "Cs", "shells": [{"nucleus": "³¹P", "count": 1, "role": "the defect's own", "place_Å": "0.00 0.88 1.21", "from_the_nearest_atom_with_the_most_spin_Å": 3.57, "neighbours": "4 Ga at 2.21 to 2.26 Å", "spin_on_each_atom": {"HSE06": -0.005, "DD-PBE0": -0.004, "r²SCAN": -0.005, "PBEsol": -0.002, "PBEsol on the mesh": -0.003}, "spin_in_its_sphere_in_HSE06": {"s": -0.001, "p": -0.003}, "isotropic_a_MHz": {"HSE06": -21.1, "DD-PBE0": -18.9, "r²SCAN": -21.4, "PBEsol": -12.7, "PBEsol on the mesh": -11.5}, "axial_b_MHz": {"HSE06": -1.55, "DD-PBE0": -1.38, "r²SCAN": -1.48, "PBEsol": -0.88, "PBEsol on the mesh": -0.87}, "principal_values_in_HSE06_MHz": [-24.2, -19.8, -19.3], "axis_of_b_in_HSE06": "0.00 0.07 1.00"}, {"nucleus": "⁶⁹Ga", "count": 1, "place_Å": "0.00 0.86 -1.05", "from_the_nearest_atom_with_the_most_spin_Å": 3.15, "neighbours": "2 N at 1.96 Å, 1 P at 2.26 Å and 1 Ga at 2.65 Å", "spin_on_each_atom": {"HSE06": 0.142, "DD-PBE0": 0.14, "r²SCAN": 0.139, "PBEsol": 0.132, "PBEsol on the mesh": 0.13}, "spin_in_its_sphere_in_HSE06": {"s": 0.05, "p": 0.049, "d": 0.007}, "isotropic_a_MHz": {"HSE06": 989, "DD-PBE0": 983, "r²SCAN": 1005, "PBEsol": 955, "PBEsol on the mesh": 921}, "axial_b_MHz": {"HSE06": 33.5, "DD-PBE0": 32.8, "r²SCAN": 34.2, "PBEsol": 29.1, "PBEsol on the mesh": 28.7}, "principal_values_in_HSE06_MHz": [1056, 956, 955], "axis_of_b_in_HSE06": "0.00 0.72 0.70", "quadrupole_coupling_eQVzz/h_MHz": {"HSE06": 14.6, "DD-PBE0": 14.6, "r²SCAN": 14.3, "PBEsol": 14.8, "PBEsol on the mesh": 15.0}, "η_in_HSE06": 0.03}, {"nucleus": "⁶⁹Ga", "count": 2, "role": "the one with the most spin in HSE06", "place_Å": "-1.48 -1.86 -0.52", "neighbours": "3 N at 1.94 to 1.99 Å", "spin_on_each_atom": {"HSE06": 0.168, "DD-PBE0": 0.164, "r²SCAN": 0.162, "PBEsol": 0.15, "PBEsol on the mesh": 0.152}, "spin_in_its_sphere_in_HSE06": {"s": 0.038, "p": 0.053, "d": 0.007}, "isotropic_a_MHz": {"HSE06": 743, "DD-PBE0": 741, "r²SCAN": 768, "PBEsol": 727, "PBEsol on the mesh": 727}, "axial_b_MHz": {"HSE06": 36.3, "DD-PBE0": 35.6, "r²SCAN": 36.3, "PBEsol": 31.6, "PBEsol on the mesh": 32.1}, "principal_values_in_HSE06_MHz": [816, 708, 705], "axis_of_b_in_HSE06": "0.97 0.22 -0.13", "quadrupole_coupling_eQVzz/h_MHz": {"HSE06": 27.3, "DD-PBE0": 27.3, "r²SCAN": 26.3, "PBEsol": 27.4, "PBEsol on the mesh": 27.1}, "η_in_HSE06": 0.34}, {"nucleus": "⁶⁹Ga", "count": 1, "place_Å": "0.00 -0.77 -3.14", "from_the_nearest_atom_with_the_most_spin_Å": 3.2, "neighbours": "3 N at 1.96 to 1.97 Å and 1 Ga at 2.65 Å", "spin_on_each_atom": {"HSE06": 0.108, "DD-PBE0": 0.107, "r²SCAN": 0.103, "PBEsol": 0.1, "PBEsol on the mesh": 0.104}, "spin_in_its_sphere_in_HSE06": {"s": 0.026, "p": 0.038, "d": 0.009}, "isotropic_a_MHz": {"HSE06": 502, "DD-PBE0": 499, "r²SCAN": 506, "PBEsol": 470, "PBEsol on the mesh": 510}, "axial_b_MHz": {"HSE06": 27.6, "DD-PBE0": 27.0, "r²SCAN": 27.5, "PBEsol": 23.7, "PBEsol on the mesh": 24.6}, "principal_values_in_HSE06_MHz": [558, 476, 473], "axis_of_b_in_HSE06": "0.00 0.37 0.93", "quadrupole_coupling_eQVzz/h_MHz": {"HSE06": 21.0, "DD-PBE0": 21.2, "r²SCAN": 20.7, "PBEsol": 21.7, "PBEsol on the mesh": 21.3}, "η_in_HSE06": 0.68}, {"nucleus": "⁶⁹Ga", "count": 1, "place_Å": "-0.01 0.98 -5.82", "from_the_nearest_atom_with_the_most_spin_Å": 6.19, "neighbours": "4 N at 1.93 to 1.94 Å", "spin_on_each_atom": {"HSE06": 0.01, "DD-PBE0": 0.011, "r²SCAN": 0.011, "PBEsol": 0.011, "PBEsol on the mesh": 0.011}, "spin_in_its_sphere_in_HSE06": {"s": 0.003, "p": 0.006, "d": 0.002}, "isotropic_a_MHz": {"HSE06": 58.0, "DD-PBE0": 60.1, "r²SCAN": 65.9, "PBEsol": 67.1, "PBEsol on the mesh": 72.6}, "axial_b_MHz": {"HSE06": 4.85, "DD-PBE0": 4.92, "r²SCAN": 5.19, "PBEsol": 4.99, "PBEsol on the mesh": 4.86}, "principal_values_in_HSE06_MHz": [67.7, 53.3, 53.1], "axis_of_b_in_HSE06": "0.00 0.30 0.95", "quadrupole_coupling_eQVzz/h_MHz": {"HSE06": 3.43, "DD-PBE0": 3.42, "r²SCAN": 3.39, "PBEsol": 3.4, "PBEsol on the mesh": 3.39}, "η_in_HSE06": 0.11}, {"nucleus": "⁶⁹Ga", "count": 2, "place_Å": "-3.19 -4.57 -0.58", "from_the_nearest_atom_with_the_most_spin_Å": 3.2, "neighbours": "4 N at 1.94 to 1.95 Å", "spin_on_each_atom": {"HSE06": 0.006, "DD-PBE0": 0.006, "r²SCAN": 0.006, "PBEsol": 0.007, "PBEsol on the mesh": 0.006}, "spin_in_its_sphere_in_HSE06": {"s": 0.002, "p": 0.003, "d": 0.001}, "isotropic_a_MHz": {"HSE06": 43.4, "DD-PBE0": 45.7, "r²SCAN": 49.8, "PBEsol": 55.3, "PBEsol on the mesh": 47.2}, "axial_b_MHz": {"HSE06": 2.17, "DD-PBE0": 2.2, "r²SCAN": 2.29, "PBEsol": 2.17, "PBEsol on the mesh": 2.12}, "principal_values_in_HSE06_MHz": [47.7, 41.3, 41.1], "axis_of_b_in_HSE06": "0.84 0.20 -0.50", "quadrupole_coupling_eQVzz/h_MHz": {"HSE06": -2.57, "DD-PBE0": -2.57, "r²SCAN": -2.58, "PBEsol": -2.56, "PBEsol on the mesh": -2.59}, "η_in_HSE06": 0.72}, {"nucleus": "⁶⁹Ga", "count": 2, "place_Å": "-1.59 3.70 -0.59", "from_the_nearest_atom_with_the_most_spin_Å": 5.57, "neighbours": "4 N at 1.94 to 1.96 Å", "spin_on_each_atom": {"HSE06": 0.005, "DD-PBE0": 0.005, "r²SCAN": 0.005, "PBEsol": 0.006, "PBEsol on the mesh": 0.005}, "spin_in_its_sphere_in_HSE06": {"s": 0.002, "p": 0.002, "d": 0.001}, "isotropic_a_MHz": {"PBEsol": 46.4, "PBEsol on the mesh": 35.2}, "axial_b_MHz": {"HSE06": 1.76, "DD-PBE0": 1.78, "r²SCAN": 1.83, "PBEsol": 1.72, "PBEsol on the mesh": 1.88}, "principal_values_in_HSE06_MHz": [39.3, 34.1, 33.9], "axis_of_b_in_HSE06": "0.24 0.88 0.41", "quadrupole_coupling_eQVzz/h_MHz": {"HSE06": 5.49, "DD-PBE0": 5.42, "r²SCAN": 5.29, "PBEsol": 5.13, "PBEsol on the mesh": 5.14}, "η_in_HSE06": 0.28}, {"nucleus": "¹⁴N", "count": 1, "place_Å": "0.00 1.05 -3.89", "from_the_nearest_atom_with_the_most_spin_Å": 4.69, "neighbours": "4 Ga at 1.93 to 1.97 Å", "spin_on_each_atom": {"HSE06": 0.078, "DD-PBE0": 0.078, "r²SCAN": 0.081, "PBEsol": 0.074, "PBEsol on the mesh": 0.076}, "spin_in_its_sphere_in_HSE06": {"s": 0.01, "p": 0.049}, "isotropic_a_MHz": {"HSE06": 29.8, "DD-PBE0": 29.2, "r²SCAN": 31.5, "PBEsol": 27.1, "PBEsol on the mesh": 28.1}, "core's_part_of_a_in_HSE06_MHz": -3.29, "axial_b_MHz": {"HSE06": 3.67, "DD-PBE0": 3.65, "r²SCAN": 3.79, "PBEsol": 3.35, "PBEsol on the mesh": 3.43}, "principal_values_in_HSE06_MHz": [37.1, 26.1, 26.1], "axis_of_b_in_HSE06": "0.00 -0.65 0.76", "quadrupole_coupling_eQVzz/h_MHz": {"HSE06": -0.15, "DD-PBE0": -0.16, "r²SCAN": -0.15, "PBEsol": -0.17, "PBEsol on the mesh": -0.17}, "η_in_HSE06": 0.4}], "agreement_between_methods": {"about": "Each is against HSE06. The overlap is 1 − Σ|s − s′|/Σ(|s| + |s′|) over all atoms, and is 1 where their spins are the same. The counts and the mean are over the shells above that have a principal value of 5 MHz or more in HSE06, and the mean is of the changes' sizes, in the principal value whose axis lies nearest to that of HSE06's largest.", "DD-PBE0": {"overlap_of_the_atoms'_spins": 0.99, "shells_with_the_same_sign_of_a": "8 of 8", "same_strongest_shell": true, "mean_change_in_the_largest_principal_value_percent": 3}, "r²SCAN": {"overlap_of_the_atoms'_spins": 0.97, "shells_with_the_same_sign_of_a": "8 of 8", "same_strongest_shell": true, "mean_change_in_the_largest_principal_value_percent": 7}, "PBEsol": {"overlap_of_the_atoms'_spins": 0.94, "shells_with_the_same_sign_of_a": "8 of 8", "same_strongest_shell": true, "mean_change_in_the_largest_principal_value_percent": 16}}, "host_crystal": {"space_group": "P6_3mc", "primitive_cell_Å": ["3.1839 0.0000 0.0000", "-1.5920 2.7574 0.0000", "0.0000 0.0000 5.1846"], "supercell_matrix": [[3, -1, 1], [-2, -3, 2], [1, -2, -2]], "nearest_image_Å": 12.6}, "run_times": ["a rough start in PBEsol or PBEsol+U, an HSE06 relaxation, and the couplings in HSE06 and then in the three other methods, and in PBEsol on a mesh, in VASP (155 atoms): 12,375 s on 32 vCPUs (AMD EPYC)."]}